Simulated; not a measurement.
{"formula": "NiAlAtO6", "space_group": "P4_2nm", "property": "refractive index and optical absorption", "method": {"name": "r²SCAN+U by independent particles, moved to HSE06's gap, without excitons, local fields, phonons or spin–orbit coupling", "program": "dft", "known_error": "We have no test on magnets, and in our tests on 54 other crystals with direct gaps over 1.2 eV, it missed the refractive index measured below the gap by 3% on average."}, "notes": ["HSE06 can hold up moments and open a false gap in a compound that is really a metal, as many with one d electron or a mixed valence are.", "The onsets share the error of HSE06's gap. In our tests on 44 magnetic insulators of 3d metals, HSE06 missed the measured gap, mostly an edge of absorption, by 0.7 eV on average, and was usually too wide.", "The remaining notes are on the crystal's structure and ground state.", "Nearly all the compounds of At from which the hull is built are copies of like elements' compounds, so a missing competing phase is likelier than usual.", "Spin–orbit coupling, left out unless a result names it, is strong in At. In our r²SCAN tests it raised four astatides' formation energies by 0.2 eV per At atom, lowered KAtF₄'s by as much, and narrowed the astatides' gaps by up to 0.9 eV.", "In our tests on oxides of divalent Mn or Ni, the gap in r²SCAN with a U was mostly too narrow, by up to 1.8 eV.", "r²SCAN+U can choose the wrong magnetic order, or give one to a crystal that really has none."], "caution": "Some of these results are doubtful; see the notes after them.", "structure": {"cell": {"a": 4.611, "c": 9.096}, "sites": [["Ni", "2a", 0, 0, 0], ["Al", "2a", 0, 0, 0.3305], ["At", "2a", 0, 0, 0.6668], ["O", "4c", 0.1909, 0.1909, 0.4928], ["O", "4c", 0.2046, 0.2046, 0.8319], ["O", "4c", 0.1911, 0.1911, 0.174]], "relaxed_in": "r²SCAN+U (U = 2.4 eV on Ni)", "starting_structure": "a guess, made by putting other elements into another crystal's structure, with its cell estimated from like compounds, by learned potentials and a fit to DFT's volumes"}, "values": {"refractive_index_at_long_wavelengths": 2.52, "electronic_permittivity": 6.34, "refractive_index_at_589_nm": 3.15, "refractive_index_at_589_nm_by_polarisation": {"across c": 3.14, "along c": 3.25}, "birefringence_at_long_wavelengths": 0.051, "birefringence_at_589_nm": 0.228, "abbe_number": null, "onset_of_direct_absorption_at_1_per_μm_eV": 1.35, "onset_above_band_gap_eV": 0.33, "onset_of_direct_absorption_at_10_per_μm_eV": 1.92, "direct_absorption_at_589_nm_per_μm": 21, "efficiency_of_an_ideal_solar_cell_0.5_μm_thick_by_direct_absorption_percent": 22.7}, "ground_state": {"method": "r²SCAN+U", "program": "dft", "energy_above_hull_meV_per_atom": 95, "magnetic_order": "antiferromagnetic"}, "notes_on_the_results": {"notes": ["Every transition is moved up by 0.88 eV, which makes the least direct gap 1.07 eV, as in HSE06. The band gap in HSE06 is 1.03 eV, and without phonons nothing is absorbed between the two.", "The transition across r²SCAN+U's least direct gap is forbidden or nearly so: its Kane energy 2|p|²/m is under 0.01 eV. The first transition at that point whose mean Kane energy is 1 eV or more lies 0.79 eV higher.", "Some polarisation reaches 1 per μm at 1.30 eV, and at 1.72 eV all of them do, a spread of 0.42 eV. By axis, it is first reached at 1.31 eV across c and 1.72 eV along c.", "Up to 8 eV, the mean ε₂, smoothed by 0.1 eV, has peaks of 6.6 at 2.2 eV and 2.6 at 5.6 eV.", "Light of 589 nm lies above the direct gap, so the index there is the real part of a complex one, which we haven't tested and which can change fast with the wavelength. The mean index doesn't rise from 656 nm to 486, where it is 3.38 and 2.26, so it has no Abbe number.", "Sunlight (AM1.5G) offers 46.8 mA/cm² above the band gap of 1.03 eV, of which a film 500 nm thick on a mirror, with no reflection at its front, absorbs 33.8. With only the radiative loss of a perfect absorber with that gap, a film's efficiency would be 22.7%. That is as uncertain as the absorption near the edge.", "The shift exceeds the gap that it corrects, so the strength of the absorption near the edge is uncertain. Where that absorption is strong, the index is uncertain too, even at long wavelengths. In a magnet one shift for all transitions is crude, and those within an ion's own shell, which colour many such crystals, are missing. If p, d or f levels of At form a band edge, spin–orbit coupling mixes them, which can brighten a weak or forbidden transition, though not one that parity forbids, and can shrink the spread between polarisations.", "The order of its spins splits polarisations that the given structure makes alike, so the spread of the onsets is unsure, and the birefringence may owe something to that order.", "The remaining notes are on the crystal's structure and ground state.", "The ground state's band edges weren't searched for again with spin–orbit coupling, so its gap with that may be too wide."]}, "run_times": {"this_property": ["HSE06 single point with band energies (36 atoms, 20 k-points, bands at 7 k-points, spin-polarised): 6.1 min on 16 vCPUs (Intel Xeon).", "r²SCAN+U single point with independent-particle optics, 2 runs (36 atoms, 96 k-points, spin-polarised): 4.1 min (1 k-point for the optics, 61 empty bands) and 72 min (112 empty bands, k·p interpolation between the k-points) on 16 vCPUs (Intel Xeon).", "Together these used 22 vCPU-hours."]}}